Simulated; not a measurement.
{"formula": "La4RhGe", "space_group": "C2/c", "property": "orbital make-up of the electronic states", "method": {"name": "r²SCAN, with Löwdin's projections of the states", "program": "our DFT code", "known_error": "In our tests on 61 crystals, our DFT code and VASP agreed within 0.05 eV on a centre and 1 point on a share nine times in ten, but another choice of orbitals often changes a share by 10 to 60% of itself, and typically moves a centre by 0.1 eV, or by 0.3 for an early metal's d and 0.7 for a metal's p."}, "notes": ["Our DFT code projects the states on free atoms' orbitals, made orthogonal by Löwdin's method, and our own script averages over energy, so counts and shares are approximate.", "A shell's centre is the mean energy of the middle 80% of its filled states, over all its element's atoms, and its marks are the means around their 10% and 90% points. Its count includes its share of the bonds, so a formally empty shell has one too.", "Energies are from the Fermi level, and states are counted down to −12 eV, or −17 for La 5d, Ge 4s and Ge 4p. A shell may have gaps between its marks, so its centre is a mean and needn't be a level. Weight in a distant band can pull a mark far out, and the centre too.", "Densities of states are of both spins, and are converged to about 5%, except beside narrow peaks and in dips. Those at the Fermi level are averaged over about 0.1 eV, so beside a steep edge they take in its tail.", "The rest of the states lies in shells that aren't named, such as most elements' outer s, or in no orbital, as between the atoms. Most metals' empty p shells aren't projected on, so their neighbours' counts and shares take in part of that weight.", "The d shell of La is wide enough to take in part of the neighbours' states, so its weight in the filled states and at the Fermi level can be too high.", "The f shell of La is empty in the free atom, so its count is mixed in from other states, and its weight in the filled states and at the Fermi level depends much on the projection."], "caution": "The crystal's structure or ground state is in some doubt; see the notes after the results.", "values": {"filled_shells": {"La 5d": {"electrons_per_atom": 2.2, "centre_eV": -1.59, "lower_mark_eV": -4.0, "upper_mark_eV": -0.3}, "La 4f": {"electrons_per_atom": 0.2, "centre_eV": -1.48, "lower_mark_eV": -3.1, "upper_mark_eV": -0.2}, "Rh 4d": {"electrons_per_atom": 8.2, "centre_eV": -2.77, "lower_mark_eV": -3.4, "upper_mark_eV": -1.7}, "Ge 4s": {"electrons_per_atom": 1.4, "centre_eV": -8.0, "lower_mark_eV": -8.1, "upper_mark_eV": -7.3}, "Ge 4p": {"electrons_per_atom": 2.9, "centre_eV": -1.85, "lower_mark_eV": -2.9, "upper_mark_eV": -0.9}}, "states_at_the_fermi_level_per_eV_per_atom": 0.73, "mean_states_per_eV_per_atom_in_ranges_from_the_fermi_level": {"−1.5 to 0 eV": 0.75, "−0.3 to 0 eV": 0.81, "0 to 0.3 eV": 0.83, "0 to 1.5 eV": 1.25}, "shares_at_the_fermi_level_percent": {"La 5d": 68, "La 4f": 7, "Ge 4p": 6, "Rh 4d": 5, "Ge 4s": 1, "the rest": 13}, "states_at_the_fermi_level_per_eV_per_atom_of_its_element": {"La 5d": 0.74, "La 4f": 0.081, "Rh 4d": 0.21, "Ge 4s": 0.028, "Ge 4p": 0.25}}, "structure": {"cell": {"a": 8.956, "b": 14.38, "c": 6.296, "beta": 119.58}, "sites": [["La", "8f", 0.1199, 0.1928, 0.0771], ["La", "8f", 0.2179, 0.4346, 0.3225], ["Rh", "4e", 0, 0.0067, 0.25], ["Ge", "4e", 0, 0.6203, 0.25]], "relaxed_in": "r²SCAN", "starting_structure": "a calculated one from the Alexandria database"}, "ground_state": {"method": "r²SCAN", "program": "our DFT code", "energy_above_hull_meV_per_atom": 78, "magnetic_order": "none", "kind_of_order_is_decided_in_this_method": false}, "notes_on_the_results": {"notes": ["Within 1.5 eV of the Fermi level the density of states, per eV and atom and averaged over about 0.1 eV, is highest (1.77) at +1.20 eV. Within 1.5 eV of the Fermi level it is lowest (0.32) at −1.15 eV.", "The remaining notes are on the crystal's structure and ground state.", "The magnetic order is undecided, since the lowest states are too close to rank with confidence."]}, "run_times": {"this_property": ["Our DFT code, r²SCAN single point with density of states (12 atoms, 7×7×7 k-mesh, 12×12×12 k-mesh for the density of states): 2.1 min on 16 vCPUs (AMD EPYC)."]}}